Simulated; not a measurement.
{"formula": "Ca2Ni4Ge3Si", "space_group": "P-4m2", "property": "relaxed structure and formation energy", "method": {"name": "r²SCAN", "program": "dft", "known_error": "On alloys and other crystals with few anions or none in our tests, it missed measured formation enthalpies by 0.05 eV per atom and volumes by 1.5% on average. Its competing phases and elements may have used any of our builds. Put on one zero, their energies agreed within 0.13 meV per atom in nine of ten, but about one magnetic run in fifty ended in another state."}, "notes": ["A learned potential took the relaxation's first steps, and DFT finished it. No distortion of lower symmetry was looked for, except any that an order of spins or orbitals brings, so the crystal may be unstable against one.", "The hull is built from a list of measured and predicted phases of these elements, in the same method. Most of those were relaxed by a learned potential and then loosely by DFT, which in a few left the potential's cell as it was.", "In our tests the cohesive energies of 22 transition metals missed by 0.4 eV per atom on average, and a compound carries its elements' errors in proportion.", "The states at the Fermi level are averaged over about 0.1 eV.", "A label such as Ni1 counts that element's sites, in the structure's order.", "Our list of phases has no other structure of this formula, so none was compared."], "values": {"formation_energy_eV_per_atom": -0.556, "energy_above_hull_meV_per_atom": 33, "cohesive_energy_eV_per_atom": 4.46, "band_gap_eV": 0.0, "states_at_fermi_level_per_eV_per_atom": 0.5, "unenhanced_sommerfeld_coefficient_mJ_per_K2_per_mol_of_atoms": 1.18, "density_g_per_cm3": 5.9, "volume_Å3_per_atom": 15.79, "magnetic_order": "none", "dimensions_of_bonding": 3, "is_polar": false, "nearest_neighbours_Å": {"Ni–Ge": 2.35, "Ni–Si": 2.35, "Ca–Ni": 3.09}, "neighbours": {"Ca": "8 Ni (4 at 3.09 and 4 at 3.17 Å), 6 Ge (4 at 3.09 and 2 at 3.15 Å) and 2 Si at 3.15 Å [1 more Ge at 3.70 Å]", "Ni1 and Ni2": "4 Ge at 2.37 Å, 4 Ni at 2.85 Å and 4 Ca at 3.17 Å", "Ni3": "3 Ge (2 at 2.35 and 1 at 2.41 Å), 2 Si at 2.35 Å and 4 Ca at 3.09 Å", "Ge1": "4 Ni at 2.35 Å, 4 Si at 2.85 Å and 4 Ca at 3.15 Å", "Ge2": "5 Ni (4 at 2.37 and 1 at 2.41 Å) and 4 Ca at 3.09 Å [1 more Ca at 3.70 Å]", "Si": "4 Ni at 2.35 Å, 4 Ge at 2.85 Å and 4 Ca at 3.15 Å [distorted cuboctahedron]"}, "shortest_distances_of_other_pairs_Å": {"Ge–Ge": 3.79}, "lowest_mixture_of_other_formulas": [{"formula": "CaNi2Ge2", "space_group": "I4/mmm", "share_of_atoms": 0.5, "formation_energy_eV_per_atom": -0.557, "structure_is_from": "the Materials Project"}, {"formula": "Ni2Si", "space_group": "Pnma", "share_of_atoms": 0.3, "formation_energy_eV_per_atom": -0.529, "structure_is_from": "the Materials Project"}, {"formula": "CaGe", "space_group": "Cmcm", "share_of_atoms": 0.2, "formation_energy_eV_per_atom": -0.757, "structure_is_from": "the Materials Project"}], "energy_above_that_mixture_meV_per_atom": 33}, "structure": {"cell": {"a": 4.025, "c": 9.746}, "sites": [["Ca", "2g", 0, 0.5, 0.2519], ["Ni", "1a", 0, 0, 0], ["Ni", "1b", 0.5, 0.5, 0], ["Ni", "2g", 0, 0.5, 0.6244], ["Ge", "1c", 0.5, 0.5, 0.5], ["Ge", "2g", 0, 0.5, 0.8719], ["Si", "1d", 0, 0, 0.5]], "relaxed_in": "r²SCAN", "before_relaxation": {"source": "a calculated one from the Alexandria database", "space_group": "P-4m2", "cell": {"a": 4.041, "c": 9.926}, "sites": [["Ca", "2g", 0, 0.5, 0.2528], ["Ni", "1a", 0, 0, 0], ["Ni", "1b", 0.5, 0.5, 0], ["Ni", "2g", 0, 0.5, 0.6255], ["Ge", "1c", 0.5, 0.5, 0.5], ["Ge", "2g", 0, 0.5, 0.8703], ["Si", "1d", 0, 0, 0.5]]}}, "notes_on_the_results": {"notes": ["The formation energy is relative to fcc Ca, ferromagnetic fcc Ni, diamond Ge and diamond Si.", "No lower state came from starting with parallel or opposed spins."]}, "run_times": {"relaxation_and_ground_state": ["The learned potential PET-OMat, first guess at the structure, which DFT may not use (10 atoms): 9 s on 4 vCPUs (AMD EPYC).", "r²SCAN single point, 10 runs: from 10 s (10 atoms, 216 k-points, light settings) to 51 s (20 atoms, 98 k-points, spin-polarised, light settings) on 4 vCPUs (AMD EPYC), summing to 3.4 min.", "r²SCAN single point, 2 runs (20 atoms, spin-polarised, light settings): 29 s (108 k-points) and 31 s (128 k-points) on 16 vCPUs (AMD EPYC).", "r²SCAN relaxation, 2 runs (10 atoms, 5 steps): 12 s (256 k-points) and 16 s (576 k-points) on 16 vCPUs (AMD EPYC).", "r²SCAN single point with band energies (10 atoms, 294 k-points, bands at 148 k-points): 14 s on 16 vCPUs (AMD EPYC).", "Together these used 41 vCPU-minutes."]}}